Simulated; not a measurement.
{"formula": "ScN", "space_group": "Fm-3m", "property": "point defect", "of": {"defect": "O on N's site"}, "method": {"name": "r²SCAN supercell at one k-point, searched from several starting structures in PBEsol, relaxed in VASP, given its energies by single points in our DFT code, corrected for its size, and set against HSE06's band edges, with VASP's changes of energy in a larger supercell of 128 atoms", "program": "VASP 6.6.1 for the supercells' structures, with our DFT code for their energies, our DFT code for the band edges and the permittivity, and pydefect 0.10.1 for the correction", "known_error": "Twenty donors' levels were 0.15 eV from measured ones on average, but the seven deeper than 0.1 eV were 0.4 off and the worst 1.4; formation energies were 0.5 eV off for Schottky and Frenkel pairs, nearly all in halides, and a like calculation of neutral oxygen vacancies was 0.8 eV off; those tests had no larger supercell. All those tests but the oxygen vacancies' had VASP's energies for the supercells, and not our DFT code's. The cells weren't relaxed again in our DFT code, which would usually change the energies only slightly."}, "notes": ["Charges from +1 to −1 were calculated, in a supercell of 54 atoms whose images lie 9.5 Å apart. There, at one mean-value k-point, away from Γ, VASP relaxed seven defect structures with PBEsol, and then, with r²SCAN, the best at each charge that the defect held. A relaxation stops, often at its first step in the second functional, once it is predicted to gain under 4 meV more in the first or 8 meV in the second, and that gain is counted. One that runs out of steps may have up to 50 meV left. The size correction (after Kumagai and Oba) uses a static permittivity of 50.", "N₂ and O₂ are taken as no richer than at 1000 K and 1 bar, and all else is at 0 K.", "Only the nearest neighbours are listed, so longer bonds may be left out."], "caution": "Some of these results are doubtful; see the notes after them.", "values": {"host_band_gap_eV": 0.92, "stable_charges": [1, 0], "further_charges_may_be_stable": true, "transition_levels": [{"charges": "+1/0", "above_valence_band_eV": 0.92, "below_conduction_band_eV": 0.0, "kind": "shallow donor"}], "formation_energy_with_fermi_level_at_valence_band_top_eV": {"+1": -1.39, "0": -0.47}, "formation_energy_with_fermi_level_in_mid_gap_eV": -0.93, "growth_for_these_energies": {"favours_the_defect": "most", "chemical_potentials_from_elements_at_0_K_eV": {"O": -4.83, "N": -1.96}, "in_equilibrium_with": ["solid Sc₆ON₅ from Alexandria"]}}, "structure": {"cell": {"a": 4.498}, "sites": [["Sc", "4a", 0, 0, 0], ["N", "4b", 0.5, 0.5, 0.5]], "relaxed_in": "r²SCAN", "starting_structure": "a measured one from the Crystallography Open Database"}, "ground_state": {"method": "r²SCAN", "program": "our DFT code", "energy_above_hull_meV_per_atom": 0, "magnetic_order": "none"}, "notes_on_the_results": {"notes": ["Its formation energy is below zero at every Fermi level, so either the crystal takes up this defect in bulk, or a competing phase that would limit it isn't listed.", "Aligned by the mean electrostatic potential, HSE06's valence-band top lies 0.38 eV below r²SCAN's, and its conduction-band bottom 0.22 eV above r²SCAN's, whose gap is 0.32 eV with the supercell's settings. Unless it is said below, a deep level stays put while those edges move, so its depth changes by that edge's shift.", "The formation energies and levels are from single points in our DFT code with r²SCAN, at the same k-point, on the structures that VASP relaxed: the perfect cell's and the defect's at a charge of +1. The elements' energies are our DFT code's too, as the chemical potentials are. The structures, the spins, the orbitals that decide which states count, the band masses and the changes in the larger supercell are VASP's. So are r²SCAN's own gap and band edges above.", "With r²SCAN, VASP also relaxed the states that are stable or nearly so in a larger supercell, of 128 atoms whose images lie 12.7 Å apart, and corrected them likewise. That changed their energies by −0.03 eV at +1. The results include those changes, while the structures and any other state's energy are the first cell's. Counting from the valence-band top, the first cell alone gave (+1/0) shallow, under 0.01 eV from the conduction-band bottom by a hydrogen-like model.", "The level (+1/0) is shallow: no deeper state of its electron was found by a search that began in PBEsol, and a hydrogen-like model with a calculated band mass of 0.25 free-electron masses binds it by under 0.01 eV.", "At a charge of +1, it has 6 Sc at 2.29 Å, where N had 6 Sc at 2.25 Å.", "At a charge of −1 the extra electrons spread widely from each of the search's usual starting structures that settled in PBEsol, whose conduction band lies too low. So three distorted starting structures were relaxed again at a k-point where that band lies 0.48 eV higher. None gave a settled structure with those electrons localised in the gap. A DX centre isn't ruled out.", "The remaining notes are on the crystal's structure and ground state.", "In r²SCAN, a gap as narrow as this crystal's is often half the real one, or less."]}, "run_times": {"this_property": ["Our DFT code, r²SCAN single point, 3 runs: from 4 s (2 atoms, 7×7×7 k-mesh) to 11 s (54 atoms, 1 k-point, charged cell) on 4 vCPUs, summing to 20 s.", "Our DFT code, HSE06 single point with band energies (2 atoms, 9×9×9 k-mesh, bands at 1 k-point): 7 s on 16 vCPUs (AMD EPYC).", "Our DFT code, r²SCAN single point with band energies (2 atoms, 9×9×9 k-mesh, bands at 4 k-points): 3 s on 4 vCPUs (AMD EPYC).", "Our DFT code, r²SCAN DFPT Γ-point phonons, permittivity and Born charges with their ground state (2 atoms, 10×10×10 k-mesh, 14×14×14 k-mesh for the density and further k-points of its own for the field's response): 13 s on 4 vCPUs (AMD EPYC).", "pydefect, finite-size charge corrections, 7 runs: 2 to 3 s each on 4 vCPUs (AMD EPYC), summing to 18 s.", "Its runs, timed or not, include those on the perfect crystal, and any on an element, but not those behind its hull of competing phases."]}}